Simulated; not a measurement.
{"formula": "PdVSe4", "space_group": "Cm", "property": "electric field gradients and quadrupole couplings", "method": {"name": "r²SCAN+rVV10", "program": "dft", "known_error": "In our tests on 74 crystals, none a known magnet or with a U, 83 quadrupole couplings lay typically 10% from the measured ones, but small ones can be far off, and in four salts with nearly degenerate d orbitals Fe's Mössbauer splittings were mostly 1.6 to 3 times too large."}, "notes": ["The gradients are for atoms at rest. Vzz is the tensor's principal value of largest size. A coupling is the size of eQVzz/h, for the isotope's tabulated quadrupole moment Q (Stone, IAEA, INDC(NDS)-0833, 2021). A site's number counts its element's sites in the structure's order.", "The gradients are those of the magnetic state, whose order, uneven filling of the orbitals or slight distortion can give a site a gradient or an asymmetry that the structure's symmetry forbids. Where it makes a site's atoms differ, the largest is given. An NQR line leaves out the hyperfine field of that order, which would split it.", "The remaining notes are on the crystal's structure and ground state.", "Without a U, r²SCAN+rVV10 can turn an insulating sulfide or selenide with moments into a metal, as r²SCAN did GaV₄S₈ in our tests, though most such metals had no gap in HSE06 either.", "r²SCAN+rVV10 can give a metal moments that are too large, or that the real one lacks, and can choose the wrong order."], "caution": "Some of these results are doubtful; see the notes after them.", "structure": {"cell": {"a": 12.286, "b": 3.566, "c": 5.946, "beta": 100.77}, "sites": [["Pd", "2a", 0, 0, 0], ["V", "2a", 0.496, 0, 0.5715], ["Se", "2a", 0.1058, 0, 0.4025], ["Se", "2a", 0.3923, 0, 0.152], ["Se", "2a", 0.6347, 0, 0.904], ["Se", "2a", 0.8618, 0, 0.62]], "relaxed_in": "r²SCAN+rVV10", "starting_structure": "a calculated one from the Alexandria database"}, "values": {"sites": {"Pd": {"Vzz_1e21_V_per_m2": null}, "V": {"Vzz_1e21_V_per_m2": 2.83, "asymmetry": 0.37, "Vzz_axis": "towards a neighbouring Se", "isotope": "51V", "quadrupole_coupling_size_MHz": 3.56, "highest_NQR_line_MHz": 0.753}, "Se1": {"Vzz_1e21_V_per_m2": 31.1, "asymmetry": 0.22}, "Se2": {"Vzz_1e21_V_per_m2": -26.6, "asymmetry": 0.21}, "Se3": {"Vzz_1e21_V_per_m2": -23.7, "asymmetry": 0.32}, "Se4": {"Vzz_1e21_V_per_m2": 23.7, "asymmetry": 0.28}}}, "ground_state": {"method": "r²SCAN+rVV10", "program": "dft", "energy_above_hull_meV_per_atom": 51, "magnetic_order": "ferromagnetic"}, "notes_on_the_results": {"notes": ["In 10²¹ V/m², Vzz comes out as +0.78 (asymmetry 0.98) at Pd. That isn't given as a value, since it's what is left of large parts that cancel, on which our codes have disagreed.", "By Löwdin's projections, V's d orbitals hold 3.75 electrons, and dxy + dx²−y² − (dxz + dyz)/2 − dz² is +0.25, with z along the axis of Vzz. These counts move charge from anions to cations, so they compare only between sites with like neighbours, and to about 0.03 electron. A positive imbalance makes Vzz more positive, but uneven p orbitals, which aren't counted, often outweigh it.", "At Se1, Se2, Se3 and Se4, a coarser mesh of k-points may change the gradient by up to a quarter, or by 0.04 × 10²¹ V/m² where it is small.", "Where the asymmetry is near 1, Vzz's sign and axis say little."]}, "run_times": {"this_property": ["r²SCAN+rVV10 single point with electric field gradients, 2 runs (6 atoms, spin-polarised): 2.1 min (1,728 k-points) and 4.2 min (3,300 k-points) on 16 vCPUs (AMD EPYC).", "r²SCAN+rVV10 single point (6 atoms, 756 k-points, spin-polarised): 66 s on 16 vCPUs (AMD EPYC).", "Together these used 2.0 vCPU-hours."]}}